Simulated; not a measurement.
{"formula": "Hf3WAl8", "space_group": "R3m", "property": "Bader charges", "method": {"name": "r²SCAN, with Bader's analysis of the density", "program": "our DFT code", "known_error": "In our tests on over 100 crystals, our DFT code's and VASP's mean charges of an element differed by 0.01 e in the median, and by about 0.3 e at most, in perchlorates, where our DFT code's match a calculation with all the electrons."}, "notes": ["Sites are numbered by element in the order of the structure's list, and are given only where an element's atoms differ by 0.05 e or more.", "A Bader charge is not an oxidation state: in a salt it's usually smaller, and in an alloy it also counts how the atoms share the space.", "Our own script averages the atoms' charges, and gives any maximum of the density on a bond between two like atoms of a non-metal or metalloid to those atoms.", "Electrons between the atoms, as in an electride, count as an atom's unless the density has a maximum there.", "The values leave out spin–orbit coupling."], "values": {"mean_charges_e": {"Hf": 0.99, "W": -0.97, "Al": -0.25}, "charges_of_unlike_sites_e": {"Hf1": 1.16, "Hf2": 0.87, "Hf3": 0.94, "Al1": -0.57, "Al2": -0.11, "Al3": -0.23, "Al4": -0.21}, "mean_basin_volumes_Å3": {"Hf": 16.6, "W": 24.2, "Al": 15.4}}, "structure": {"cell": {"a": 5.178, "c": 25.424}, "sites": [["Hf", "3a", 0, 0, 0], ["Hf", "3a", 0, 0, 0.1274], ["Hf", "3a", 0, 0, 0.5053], ["W", "3a", 0, 0, 0.6262], ["Al", "3a", 0, 0, 0.3145], ["Al", "3a", 0, 0, 0.8151], ["Al", "9b", 0.1664, 0.8336, 0.3971], ["Al", "9b", 0.1661, 0.8339, 0.8987]], "relaxed_in": "r²SCAN", "starting_structure": "a calculated one from the Alexandria database"}, "ground_state": {"method": "r²SCAN", "program": "our DFT code", "energy_above_hull_meV_per_atom": 92, "magnetic_order": "none"}, "run_times": {"this_property": ["Our DFT code, r²SCAN single point with Bader charges (12 atoms, 500 k-points): 65 s on 4 vCPUs (Intel Xeon)."]}}